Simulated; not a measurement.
{"formula": "BaCuSF", "space_group": "P4/nmm", "property": "relaxed structure and ground state", "method": {"name": "vdW-DF-cx", "program": "VASP 6.6.1", "in_general": "The crystal is relaxed with density functional theory in VASP, a plane-wave PAW code, using vdW-DF-cx, a nonlocal van der Waals functional, with spin. DFT starts from a learned potential's guess (PET-MAD or PET-OMat) where that lies near the starting structure, and from the starting structure too where the guess goes far. A few collinear magnetic orders are tried wherever a moment survives, and the relaxation keeps the starting symmetry unless such an order lowers it. All this is at 0 K, for perfectly ordered crystals, without zero-point energy, spin–orbit coupling or a Hubbard U. VASP gives the energies, forces and stresses, and our own optimiser moves the atoms and the cell, with the stress corrected for the finite cutoff."}, "values": {"volume_Å3_per_atom": 18.44, "density_g_per_cm3": 5.67, "formation_energy_eV_per_atom": -2.154, "band_gap_eV": 1.6, "least_direct_gap_eV": 1.6, "magnetic_order": "none"}, "structure": {"origin_choice": 2, "cell": {"a": 4.06, "c": 8.949}, "sites": [["Ba", "2c", 0.25, 0.25, 0.3192], ["Cu", "2a", 0.75, 0.25, 0], ["S", "2c", 0.25, 0.25, 0.8537], ["F", "2b", 0.75, 0.25, 0.5]], "relaxed_in": "vdW-DF-cx", "starting_structure": "a calculated one from the Materials Project", "before_relaxation": {"space_group": "P4/nmm", "origin_choice": 2, "cell": {"a": 4.13, "c": 9.106}, "sites": [["Ba", "2c", 0.25, 0.25, 0.3199], ["Cu", "2a", 0.75, 0.25, 0], ["S", "2c", 0.25, 0.25, 0.8565], ["F", "2b", 0.75, 0.25, 0.5]]}}, "notes_on_the_results": {"notes": ["Relaxed BaCuSF: space group P4/nmm, 8 atoms in the primitive cell, 18.44 Å³ per atom, 5.67 g/cm³", "Neighbours: Ba has 4 F at 2.60 Å and 4 S at 3.26 Å [BaF₄S₄ square antiprism]. Cu has 4 S at 2.42 Å and 4 Cu at 2.87 Å [CuS₄ tetrahedron, angles 107 to 114°]. S has 4 Cu at 2.42 Å and 4 Ba at 3.26 Å. F has 4 Ba at 2.60 Å. The shortest Ba–Cu distance is 3.50 Å.", "Formation energy: −2.154 eV per atom, from bcc Ba (space group Im-3m), fcc Cu (space group Fm-3m), orthorhombic S₈ (space group Fddd) and F₂ molecules.", "Magnetism: no moments survive from a start with parallel spins.", "Band gap (vdW-DF-cx): 1.60 eV, direct, at Γ."]}, "run_times": {"this_calculation": ["VASP, vdW-DF-cx single point, 2 runs (8 atoms): 32 s (32 k-points, spin-polarised, light settings) and 42 s (128 k-points) on 16 vCPUs.", "The learned potential PET-OMat, finite-difference Hessian to precondition DFT's relaxation (8 atoms): 9 s on 4 vCPUs (AMD EPYC).", "VASP, vdW-DF-cx relaxation (8 atoms, 32 k-points, 3 steps): 59 s on 16 vCPUs (AMD EPYC).", "VASP, vdW-DF-cx single point with band energies (8 atoms, 64 k-points, bands at 66 k-points): 64 s on 16 vCPUs (AMD EPYC).", "Together these used 53 vCPU-minutes."]}}